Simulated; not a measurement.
{"formula": "YAuS2", "space_group": "R-3m", "property": "point defect", "of": {"defect": "interstitial Y"}, "method": {"name": "HSE06 supercell at one k-point, with the atoms held where r²SCAN+rVV10 left them after a search in PBEsol, and corrected for its size", "program": "VASP 6.6.1, with our DFT code for the band gap and the permittivities, and pydefect 0.10.1 for the correction"}, "notes": ["Charges from +3 to +1 were calculated, in a supercell of 48 atoms whose images lie 11.2 Å apart. There, at one mean-value k-point, away from Γ, VASP relaxed nine defect structures with PBEsol, and then, with r²SCAN+rVV10, the best at each charge that the defect held. A relaxation stops, often at its first step in the second functional, once it is predicted to gain under 4 meV more in the first or 8 meV in the second, and that gain is counted. One that runs out of steps may have up to 50 meV left. The size correction (after Kumagai and Oba) uses a static permittivity of 9.0 to 10.0 by axis.", "The remaining notes are on the crystal's structure and ground state.", "The gap in r²SCAN+rVV10 is typically 20 to 30% too narrow, by our tests.", "With spin–orbit coupling a gap in r²SCAN+rVV10 is usually too narrow, so it needn't be nearer the real one than the gap without."], "caution": "Some of these results are doubtful; see the notes after them.", "values": {"host_band_gap_eV": 2.76, "stable_charges": null, "transition_levels": [{"charges": "+3/+1", "above_valence_band_eV": 0.97, "below_conduction_band_eV": 1.79}, {"charges": "+1/0", "above_valence_band_eV": null, "below_conduction_band_eV": null}]}, "structure": {"cell": {"a": 4.06, "c": 22.081}, "sites": [["Y", "3a", 0, 0, 0], ["Au", "3b", 0, 0, 0.5], ["S", "6c", 0, 0, 0.3968]], "relaxed_in": "r²SCAN+rVV10", "starting_structure": "a calculated one from the Alexandria database"}, "ground_state": {"method": "r²SCAN+rVV10", "program": "our DFT code", "energy_above_hull_meV_per_atom": 78, "magnetic_order": "none"}, "notes_on_the_results": {"notes": ["VASP then ran HSE06 on three of the defect's structures and on the perfect cell, with the atoms held. Those are the states that were stable in r²SCAN or might become so, and the hybrid hasn't tested any other charge. The valence-band top is the perfect cell's highest level, moved by r²SCAN's step from its k-point to the true top, and the gap of 2.8 eV is HSE06's by our DFT code. These values leave out spin–orbit coupling, which narrows the ground state's gap by 0.18 eV.", "The study in r²SCAN has these doubts. No charge more negative than +1 was calculated. The defect may rearrange again to take more carriers, so which of those are stable isn't known. The hybrid ran only on its structures, so a level beside a charge of 0 isn't settled here either.", "As the Fermi level rises through the gap, the defect's charge seems to go from +3 to +1, then 0. (+3/+1) lies 0.97 eV above the valence-band top and 1.79 eV below the conduction-band bottom. It takes more than one electron at once (negative U), and there the charge +2 lies 0.10 eV higher. (+1/0) isn't settled: at a charge of 0, its electron might trap itself in so polar a crystal, and no distortion that would trap it was calculated. It isn't known whether the defect can turn negative.", "Counting from the valence-band top, the study from r²SCAN+rVV10's energies, in the same gap, has (+3/+1) at 0.85 eV; (+1/0) not settled. Not all of that study's levels are settled.", "At a charge of +3, it has 4 S at 2.65 to 2.94 Å and 3 Au at 2.91 to 3.06 Å, and one Au atom has moved 1.2 Å away from it. At a charge of +1, it has 2 S at 2.64 Å and 3 Au at 2.78 to 3.06 Å, and one Au atom has moved 2.0 Å away from it.", "Only its likeliest places were calculated, so a lower one may have been missed. At a charge of +1 it has pushed one Au so far that it may have taken that atom's site, and left that atom as the interstitial. The two may then cost less apart. Only the nearest neighbours are listed, so longer bonds may be left out.", "HSE06 often makes so wide a gap too narrow, by a few tenths of an eV or, in the widest, by over 2 eV, so levels may lie further from one edge or both than is given, and one just inside the true gap may be missed.", "The remaining notes are on the crystal's structure and ground state.", "Another structure of this formula, one built by analogy with a form of YCuS₂, in space group Pnma, lies 37 meV per atom below the crystal."], "on_the_method": {"known_error": "This sort of defect wasn't checked systematically, but donors' levels deeper than 0.1 eV were 0.3 eV from measured ones on average, and anion vacancies' 0.5 eV."}}, "run_times": {"this_property": ["Our DFT code, r²SCAN single point, 2 runs (4 atoms): 4 s (100 k-points) and 7 s (400 k-points) on 4 vCPUs (AMD EPYC).", "Our DFT code, r²SCAN single point with band energies, 4 runs (4 atoms): from 5 s (100 k-points, bands at 18 k-points) to 7 s (196 k-points, bands at 4 k-points) on 4 vCPUs, summing to 24 s.", "Our DFT code, HSE06 single point with band energies (4 atoms, 100 k-points, bands at 4 k-points): 24 s on 16 vCPUs (Intel Xeon).", "Our DFT code, r²SCAN DFPT Γ-point phonons, permittivity and Born charges with their ground state (4 atoms, 196 k-points, further k-points of its own for the field's response): 47 s on 4 vCPUs (Intel Xeon).", "pydefect, finite-size charge corrections, 15 runs: 2 to 3 s each on 4 vCPUs, summing to 32 s.", "Its runs, timed or not, include those on the perfect crystal, and the semilocal search for the defect's structures."]}}